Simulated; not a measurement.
{"formula": "SrCaFe2O5", "space_group": "Pna2_1", "property": "magnetic ordering temperature, exchange couplings and magnons", "method": {"name": "r²SCAN linear response, with a classical Monte Carlo", "program": "The DFT code and UppASD 6.0.2", "known_error": "On insulators it came within a fifth of the measured ordering temperature for 10 of 16 in our first test, but within a quarter for only 3 of 11 in a second, where it gave 0.5 to 5 times the measured one."}, "notes": ["The spins are turned slightly, with all the electrons free to relax, and the energy is mapped on E = −Σ J e·e over pairs of unit vectors, so a positive J favours parallel spins.", "The magnons are from linear spin-wave theory without anisotropy.", "The response is on a k-mesh of 36 points, with 372 empty bands and a smearing of 0.05 eV.", "The response leaves out the U with which the crystal was relaxed.", "The Curie–Weiss temperature is much rougher than an ordering temperature, and can have the wrong sign where couplings compete.", "A coupling's neighbours are the number of such pairs that an atom of its first site has, on average.", "With the same couplings, quantum spins S would have mean-field and Curie–Weiss temperatures (S + 1)/S times as large as these classical ones.", "For Cr, Mn, Fe and Ni, r²SCAN's couplings are about 1.1 to 1.7 times too strong (judging by Alaei et al., arXiv:2504.15764). Classical spins order too low, which partly hides that in the temperature.", "An element's sites are numbered as they come in the structure.", "The remaining notes are on the crystal's structure and ground state.", "In our tests on oxides, the gap in r²SCAN with a U missed measured ones by 0.5 eV on average, and was about as often too wide as too narrow.", "r²SCAN+U can choose the wrong magnetic order, or give one to a crystal that really has none."], "values": {"neel_temperature_K": 690, "mean_field_temperature_K": 1030, "curie_weiss_temperature_K": -1010, "model_keeps_the_order": true, "magnon_bandwidth_meV": 120, "fastest_magnon_speed_km_per_s": 39, "slowest_magnon_speed_km_per_s": 33, "mean_spins_with_what_they_induce_μB": {"Fe1": 4.66, "Fe2": 4.71}, "chief_couplings": [{"pair": "Fe2–Fe2", "distance_Å": 3.42, "neighbours": 2, "spins": "opposed", "J_meV": -81.7}, {"pair": "Fe1–Fe2", "distance_Å": 3.66, "neighbours": 1, "spins": "opposed", "J_meV": -53.0}, {"pair": "Fe1–Fe2", "distance_Å": 3.96, "neighbours": 1, "spins": "opposed", "J_meV": -39.7}, {"pair": "Fe1–Fe1", "distance_Å": 3.94, "neighbours": 4, "spins": "opposed", "J_meV": -43.5}]}, "structure": {"cell": {"a": 5.48, "b": 5.655, "c": 15.115}, "sites": [["Sr", "4a", 0.0112, 0.017, 0], ["Ca", "4a", 0.0097, 0.0272, 0.2845], ["Fe", "4a", 0.0061, 0.5004, 0.8837], ["Fe", "4a", 0.0493, 0.5694, 0.1438], ["O", "4a", 0.0018, 0.5456, 0.5297], ["O", "4a", 0.0375, 0.5755, 0.7485], ["O", "4a", 0.1079, 0.1298, 0.6491], ["O", "4a", 0.242, 0.2501, 0.3964], ["O", "4a", 0.2452, 0.7474, 0.3733]], "relaxed_in": "r²SCAN+U (U = 2.5 eV on Fe)", "starting_structure": "a calculated one from the Open Quantum Materials Database"}, "ground_state": {"method": "r²SCAN+U", "program": "dft", "energy_above_hull_meV_per_atom": 0, "magnetic_order": "antiferromagnetic"}, "notes_on_the_results": {"notes": ["In this calculation it is an insulator. The moments on O1 (0.15 μB) and O2 (0.11 μB) count as induced, and not as spins.", "All of one atom's couplings add up to: Fe1 +273, Fe2 +258 meV. In such a sum each counts as positive where it favours this order. The model fades them out between 7 and 14 Å, and each sum is of the faded ones, though the chief couplings are given whole. In the model, parallel spins lie 263 meV per spin above this order, with the structure held.", "In the model this order is stable against every small turn, so no spiral, canting or other order lies lower."]}, "run_times": {"this_property": ["r²SCAN single point (36 atoms, 32 k-points, spin-polarised, light settings): 25 s on 16 vCPUs (Intel Xeon).", "r²SCAN single point with exchange couplings (36 atoms, 36 k-points, spin-polarised): 32 min on 16 vCPUs (Intel Xeon).", "UppASD, classical Heisenberg Monte Carlo temperature scan with the model's ground state and spin waves (8 spins and 780 couplings per cell, supercells of some thousands of spins): 35 s on 16 vCPUs (AMD EPYC).", "Together these used 8.7 vCPU-hours."]}}